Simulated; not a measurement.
{"formula": "RhPt6Au", "space_group": "C2/m", "property": "relaxed structure and formation energy", "method": {"name": "r²SCAN", "program": "dft", "known_error": "On alloys and other crystals with few anions or none in our tests, it missed measured formation enthalpies by 0.05 eV per atom and volumes by 1.5% on average. Its competing phases and elements may have used any of our builds. Put on one zero, their energies agreed within 0.13 meV per atom in nine of ten, but about one magnetic run in fifty ended in another state."}, "notes": ["A learned potential took the relaxation's first steps, and DFT finished it. No distortion of lower symmetry was looked for, except any that an order of spins or orbitals brings, so the crystal may be unstable against one.", "The values with spin–orbit coupling rest on a further run, with no atom moved and the spins started along c. All the others leave it out.", "The hull is built from a list of measured and predicted phases of these elements, in the same method. Most of those were relaxed by a learned potential and then loosely by DFT, which in a few left the potential's cell as it was.", "In our tests the cohesive energies of 22 transition metals missed by 0.4 eV per atom on average, and a compound carries its elements' errors in proportion.", "The states at the Fermi level are averaged over about 0.1 eV.", "A label such as Pt1 counts that element's sites, in the structure's order.", "The formation energy is relative to fcc Rh, fcc Pt and fcc Au.", "Our list of phases has no other structure of this formula, so none was compared.", "The magnetic orders were compared without spin–orbit coupling, which is strong on Rh, and can change which is lowest.", "r²SCAN can give a metal moments that are too large, or that the real one lacks, and can choose the wrong order."], "caution": "Some of these results are doubtful; see the notes after them.", "structure": {"cell": {"a": 8.846, "b": 3.925, "c": 7.952, "beta": 116.63}, "sites": [["Rh", "2a", 0, 0, 0], ["Pt", "4i", 0.2475, 0, 0.3708], ["Pt", "4i", 0.25, 0, 0.8779], ["Pt", "4i", 0.4991, 0, 0.7575], ["Au", "2c", 0, 0, 0.5]], "relaxed_in": "r²SCAN", "before_relaxation": {"source": "a calculated one from the Alexandria database", "space_group": "C2/m", "cell": {"a": 8.923, "b": 3.977, "c": 7.939, "beta": 116.53}, "sites": [["Rh", "2a", 0, 0, 0], ["Pt", "4i", 0.2475, 0, 0.3706], ["Pt", "4i", 0.2503, 0, 0.8784], ["Pt", "4i", 0.4986, 0, 0.7563], ["Au", "2c", 0, 0, 0.5]]}}, "values": {"formation_energy_eV_per_atom": 0.026, "energy_above_hull_meV_per_atom": 38, "cohesive_energy_eV_per_atom": 5.34, "band_gap_eV": 0.0, "states_at_fermi_level_per_eV_per_atom": 1.16, "unenhanced_sommerfeld_coefficient_mJ_per_K2_per_mol_of_atoms": 2.74, "density_g_per_cm3": 19.78, "volume_Å3_per_atom": 15.43, "magnetic_order": "ferromagnetic", "kind_of_order_is_decided_in_this_method": true, "net_moment_μB_per_formula_unit": 3.44, "formation_energy_with_spin_orbit_eV_per_atom": 0.022, "band_gap_with_spin_orbit_eV": 0.0, "states_at_fermi_level_with_spin_orbit_per_eV_per_atom": 1.34, "dimensions_of_bonding": 3, "is_polar": false, "nearest_neighbours_Å": {"Pt–Pt": 2.75, "Rh–Pt": 2.75, "Pt–Au": 2.8}, "neighbours": {"Rh": "12 Pt (4 at 2.75, 2 at 2.77 and 6 at 2.79 Å) [cuboctahedron]", "Pt1": "8 Pt at 2.77 to 2.88 Å, 1 Rh at 2.77 Å and 3 Au at 2.80 Å [cuboctahedron]", "Pt2": "8 Pt at 2.75 to 2.79 Å, 3 Rh at 2.79 Å and 1 Au at 2.82 Å [cuboctahedron]", "Pt3": "2 Rh at 2.75 Å, 8 Pt at 2.75 to 2.88 Å and 2 Au at 2.84 Å [cuboctahedron]", "Au": "12 Pt (6 at 2.80, 2 at 2.82 and 4 at 2.84 Å) [cuboctahedron]"}, "shortest_distances_of_other_pairs_Å": {"Rh–Rh": 3.93, "Au–Au": 3.93, "Rh–Au": 3.98}, "lowest_mixture_of_other_formulas": [{"formula": "RhPt4", "space_group": "I4/m", "share_of_atoms": 0.625, "formation_energy_eV_per_atom": -0.02, "structure_is_from": "Alexandria"}, {"formula": "Pt", "share_of_atoms": 0.25}, {"formula": "Au", "share_of_atoms": 0.125}], "energy_above_that_mixture_meV_per_atom": 38}, "notes_on_the_results": {"notes": ["Spin–orbit coupling's change in the states at the Fermi level is so large that it may come from a sharp peak in the density of states, and is then unreliable."]}, "run_times": {"relaxation_and_ground_state": ["The learned potential PET-MAD, first guess at the structure, which DFT may not use (8 atoms): 13 s on 4 vCPUs (AMD EPYC).", "r²SCAN single point, 2 runs (8 atoms): 13 s (81 k-points, spin-polarised) and 22 s (400 k-points, light settings) on 4 vCPUs (Intel Xeon).", "r²SCAN single point, 33 runs (spin-polarised): from 6 s (8 atoms, 400 k-points, light settings) to 2.5 min (16 atoms, 240 k-points, light settings) on 16 vCPUs, summing to 16 min.", "r²SCAN relaxation, 4 runs (spin-polarised): from 20 s (8 atoms, 375 k-points, 5 steps) to 50 s (16 atoms, 405 k-points, 5 steps) on 16 vCPUs (AMD EPYC), summing to 2.0 min.", "r²SCAN single point with band energies (8 atoms, 810 k-points, bands at 546 k-points, spin-polarised): 2.1 min on 16 vCPUs (Intel Xeon).", "r²SCAN single point with density of states (8 atoms, 192 k-points, 1,536-point k-mesh for the density of states, spin-polarised): 13 s on 16 vCPUs (AMD EPYC).", "r²SCAN+SOC single point with density of states (8 atoms, 192 k-points, 1,536-point k-mesh for the density of states): 46 s on 16 vCPUs (AMD EPYC).", "Together these used 5.6 vCPU-hours."]}}